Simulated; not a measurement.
{"formula": "InO", "space_group": "I4/mmm", "property": "point defect", "of": {"defect": "C on O's site"}, "method": {"name": "HSE06 supercell at one k-point, with the atoms held where r²SCAN left them after a search in PBEsol, and corrected for its size", "program": "VASP 6.6.1, with our DFT code for the band gap and the permittivities, and pydefect 0.10.1 for the correction", "known_error": "Only two deep acceptors' levels were checked, which were 0.06 and 0.13 eV deeper than measured."}, "notes": ["Charges from +4 to −2 were calculated, in a supercell of 48 atoms whose images lie 9.6 Å apart. There, at one mean-value k-point, away from Γ, VASP relaxed 26 defect structures with PBEsol, and then, with r²SCAN, the best at each charge that the defect held. A relaxation stops, often at its first step in the second functional, once it is predicted to gain under 4 meV more in the first or 8 meV in the second, and that gain is counted. One that runs out of steps may have up to 50 meV left. The size correction (after Kumagai and Oba) uses a static permittivity of 9.4 to 11.8 by axis.", "The remaining notes are on the crystal's structure and ground state.", "The gap of an oxide of Zn, Cd, In or tetravalent Sn in r²SCAN is often half the real one."], "caution": "Some of these results are doubtful; see the notes after them.", "structure": {"cell": {"a": 3.914, "c": 9.507}, "sites": [["In", "4e", 0, 0, 0.1458], ["O", "4d", 0, 0.5, 0.25]], "relaxed_in": "r²SCAN", "starting_structure": "a calculated one from the Alexandria database"}, "values": {"host_band_gap_eV": 1.64, "stable_charges": [4, 3, 2, -1], "transition_levels": [{"charges": "+4/+3", "above_valence_band_eV": 0.09, "below_conduction_band_eV": 1.54}, {"charges": "+3/+2", "above_valence_band_eV": 0.09, "below_conduction_band_eV": 1.54}, {"charges": "+2/-1", "above_valence_band_eV": 1.24, "below_conduction_band_eV": 0.39}]}, "ground_state": {"method": "r²SCAN", "program": "our DFT code", "energy_above_hull_meV_per_atom": 0, "magnetic_order": "none"}, "notes_on_the_results": {"notes": ["VASP then ran HSE06 on seven of the defect's structures and on the perfect cell, with the atoms held. Those are the states that were stable in r²SCAN or might become so, and the hybrid hasn't tested any other charge. The valence-band top is the perfect cell's highest level, moved by r²SCAN's step from its k-point to the true top, and the gap of 1.6 eV is HSE06's by our DFT code.", "As the Fermi level rises through the gap, the defect's charge goes from +4 to +3, then +2, then −1. (+4/+3) lies 0.09 eV above the valence-band top and 1.54 eV below the conduction-band bottom. (+3/+2) lies 0.09 eV above the valence-band top and 1.54 eV below the conduction-band bottom. (+2/−1) lies 1.24 eV above the valence-band top and 0.39 eV below the conduction-band bottom. It takes more than one electron at once (negative U), and there the charge +1 lies 0.31 eV higher by a hydrogen-like estimate and 0 lies 0.68 eV higher by a hydrogen-like estimate.", "Counting from the valence-band top, the study from r²SCAN's energies, in the same gap, has (+3/+2) at 0.05 eV; (+2/−1) unsettled at 1.16 eV. Not all of that study's levels are settled.", "At a charge of −1, with one unpaired electron and 49% of the atoms' spin on one C, it has 4 In at 2.18 Å, where O had 4 In at 2.19 Å. At a charge of +2, it has 1 O at 1.18 Å, where O had 4 In at 2.19 Å (of which 4 In are now 2.47 to 4.39 Å away), and lies 2.2 Å off the site, and one O atom has moved 3.2 Å off its site. At a charge of +3, with one unpaired electron and 59% of the atoms' spin on two In, one O and one C, it has 1 O at 1.18 Å, where O had 4 In at 2.19 Å (of which 4 In are now 2.46 to 4.20 Å away), and lies 1.9 Å off the site, and one O atom has moved 2.9 Å off its site. At a charge of +4, it has 1 O at 1.16 Å, where O had 4 In at 2.19 Å (of which 4 In are now 2.55 to 4.24 Å away), and lies 1.9 Å off the site, and one O atom has moved 2.9 Å off its site.", "At a charge of +4, HSE06 leaves a force of 1.6 eV/Å, net of any in the perfect cell, on an atom, so that state might gain up to some tenths of an eV by relaxing.", "That near the valence-band top, and at so high a charge, (+4/+3) and (+3/+2) may not lie in the gap at all, given the error of the correction for the cell's size.", "At a charge of +2 it has moved so far that it is really an interstitial beside a vacancy. Only the nearest neighbours are listed, so longer bonds may be left out.", "The charge +3 is stable by only 0.01 eV, which is within this method's error, so it may not be stable at all."]}, "run_times": {"this_property": ["Our DFT code, r²SCAN single point (4 atoms, 128 k-points): 2 s on 4 vCPUs (AMD EPYC 9R45).", "Our DFT code, HSE06 single point with band energies (4 atoms, 243 k-points, bands at 1 k-point): 8 s on 16 vCPUs (AMD EPYC 9R45).", "Our DFT code, r²SCAN single point with band energies (4 atoms, 243 k-points, bands at 4 k-points): 3 s on 4 vCPUs (Intel Xeon 6975P-C).", "Our DFT code, r²SCAN DFPT Γ-point phonons, permittivity and Born charges with their ground state (4 atoms, 288 k-points, further k-points of its own for the field's response): 31 s on 4 vCPUs (Intel Xeon 6975P-C).", "pydefect, finite-size charge corrections, 33 runs: 2 to 4 s each on 4 vCPUs, summing to 85 s.", "Its runs, timed or not, include those on the perfect crystal, and the semilocal search for the defect's structures."]}}